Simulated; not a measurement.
{"formula": "SbTe2", "space_group": "Cmce", "property": "band gap", "method": {"name": "HSE06, without phonons or spin–orbit coupling, but for the values that name the coupling", "program": "dft", "known_error": "In our tests HSE06 closed several narrow gaps, of up to 0.3 eV, and an optical one of 0.75 eV. A zero can also be false where the real crystal has a lower symmetry."}, "notes": ["The calculation keeps the crystal's symmetry, so it could miss a gap that needs orbitals or charges to order, or atoms to pair."], "structure": {"cell": {"a": 4.493, "b": 6.891, "c": 12.194}, "sites": [["Sb", "4a", 0, 0, 0], ["Te", "8f", 0, 0.1434, 0.3529]], "relaxed_in": "r²SCAN+rVV10", "starting_structure": "a calculated one from the Alexandria database"}, "values": {"band_gap_eV": 0.0, "band_gap_with_spin_orbit_eV": 0.0}, "ground_state": {"method": "r²SCAN+rVV10", "program": "dft", "energy_above_hull_meV_per_atom": 68, "band_gap_eV": 0.0, "band_gap_with_spin_orbit_eV": 0.0, "magnetic_order": "none"}, "notes_on_the_results": {"notes": ["When HSE06 is made self-consistent with spin–orbit coupling, there is still no gap."]}, "run_times": {"this_property": ["HSE06 single point with band energies (6 atoms, 96 k-points, bands at 7 k-points): 23 s on 16 vCPUs (AMD EPYC).", "r²SCAN+SOC single point with band energies (6 atoms, 192 k-points, with a search for the band edges over many further k-points): 20 s on 16 vCPUs (AMD EPYC).", "HSE06+SOC single point with band energies (6 atoms, 96 k-points, bands at 2 k-points): 2.2 min on 16 vCPUs (AMD EPYC).", "r²SCAN single point, 2 runs (6 atoms): 5 s (50 k-points) and 15 s (484 k-points) on 4 vCPUs (AMD EPYC).", "r²SCAN single point with band energies (6 atoms, 300 k-points, bands at 235 k-points): 7 s on 16 vCPUs (AMD EPYC).", "Together these used 51 vCPU-minutes."]}}